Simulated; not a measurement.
{"formula": "TiWN2", "space_group": "P4/mmm", "property": "plasma frequency and Fermi velocity", "method": {"name": "r²SCAN", "program": "The DFT code and BoltzTraP2 26.3.1", "known_error": "In our tests on 28 metals, its plasma frequencies missed the measured ones by 13% in the median and were mostly too high, most of all in the magnets Fe and FeSn, at 1.7 and 2.6 times the measured."}, "notes": ["BoltzTraP2 interpolated the bands from 2952 irreducible k-points. The sums over the Fermi surface are at 300 K, without spin–orbit coupling. The plasma frequency is Drude's, unscreened. All electrons are taken to have one mean free path λ, which isn't calculated. Correlations that make electrons heavier are left out."], "structure": {"cell": {"a": 3.027, "c": 4.275}, "sites": [["Ti", "1a", 0, 0, 0], ["W", "1d", 0.5, 0.5, 0.5], ["N", "1b", 0, 0, 0.5], ["N", "1c", 0.5, 0.5, 0]], "relaxed_in": "r²SCAN", "starting_structure": "an ordered model of a disordered alloy, made by putting other elements into a structure from the Materials Project or the Crystallography Open Database and relaxing it with the learned potential PET-OMat"}, "values": {"plasma_frequency_eV": 8.67, "rms_fermi_velocity_1e5_m_per_s": 7.35, "resistivity_times_mean_free_path_1e-16_ohm_m2": 4.98, "lowest_plasma_frequency_eV": 8.3, "highest_plasma_frequency_eV": 8.86, "resistivity_times_mean_free_path_along_best_axis_1e-16_ohm_m2": 4.81, "resistivity_times_mean_free_path_along_worst_axis_1e-16_ohm_m2": 5.37}, "ground_state": {"method": "r²SCAN", "program": "dft", "energy_above_hull_meV_per_atom": 317, "magnetic_order": "none"}, "notes_on_the_results": {"notes": ["The plasma frequency is 8.86 eV in the ab plane and 8.30 along c, with a root mean square of 8.67.", "The resistivity times λ is 4.81 × 10⁻¹⁶ Ω m² in the ab plane and 5.37 along c, with a harmonic mean of 4.98."]}, "run_times": {"this_property": ["r²SCAN single point with band energies, 6 runs (4 atoms, 1,134 k-points): from 6 s (bands at 432 k-points) to 9 s (bands at 1,088 k-points) on 4 vCPUs (AMD EPYC), summing to 44 s.", "r²SCAN single point with band energies, 2 runs (4 atoms, 1,134 k-points, bands at 1,476 k-points): 5 to 7 s each on 16 vCPUs (AMD EPYC).", "BoltzTraP2, band interpolation and Boltzmann transport, 4 runs (4 atoms, 6 bands): from 11 s (180 irreducible k-points) to 73 s (2,952 irreducible k-points) on 4 vCPUs (AMD EPYC), summing to 1.9 min.", "Together these used 14 vCPU-minutes."]}}